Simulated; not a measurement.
{"material": "amorphous Lu₀.₈Hf₀.₂O₁.₆ on GaN", "family": "amorphous insulators on GaN and silicon carbide", "design": {"channel": "GaN", "host": "Lu", "guest": "Hf", "share": 0.2, "nitrogen": 0}, "what": "one periodic stack of amorphous Lu₀.₈Hf₀.₂O₁.₆ and GaN(0001), with two interfaces", "formula": "Ga120Hf8Lu32H18N120O73", "method": "Quenched from the melt with the learned potential PET-MAD, and partly relaxed in r²SCAN with the channel's inner planes held. The barriers use this stack's line-up, HSE06 edges for the channel, and dielectric-dependent PBE0 edges for the vibrating glass. The channel is two mirrored halves, whose backs are capped with hydrogen and face each other across a gap.", "check_against_measurements": {"summary": "Barriers for holes were compared with 18 photoemission values from three groups, mostly of simple oxides on GaN. A change of insulator within one group's values was 0.63 eV off, against 1.03 eV for predicting no change, but among the metal oxides alone it was hardly better than predicting no change. Barriers for electrons failed the same check (1.6 eV off, no better than no change), and oxynitrides, the interface's own dipole and the other properties are unchecked.", "properties": {"barrier for holes": {"bar": "missed, with an error in a change of 0.63 eV, where 0.5 was allowed and predicting no change gives 1.03", "least_change_taken_as_resolved": "0.65 eV"}}, "failed": {"barrier for electrons": "an error in a change of 1.63 eV, against a bar of 0.50 and 1.60 for predicting no change"}}, "caveats": ["The hybrid's gaps of these glasses can miss those of real films by about 2 eV either way. Silica's is 9.9 eV against a measured 8.9 (Afanas'ev and Stesmans, 2000), and MgO's barriers on GaN are 2.3 eV for holes and 0.1 for electrons, against a measured 1.2 and 2.8 (Supardan and colleagues, 2019)."], "caution": "Some of these results are doubtful; see the notes after them.", "quench_ps": 13.8, "barriers_ev": {"electrons": 1.089, "holes": 1.571}, "r2scan_gap_at_one_k_point_ev": 2.238, "largest_force_left_ev_angstrom": 0.096, "structure_from_learned_potential": {"lattice_angstrom": [[9.567, 5.524, 0.0], [-9.567, 5.524, 0.0], [0.0, 0.0, 44.898]], "sites_fractional": [["Ga", 0.9915, 0.5013, 0.6232], ["Ga", 0.1632, 0.8363, 0.6231], ["Ga", 0.9944, 0.0042, 0.6234], ["Ga", 0.1637, 0.3396, 0.6254], ["Ga", 0.3313, 0.675, 0.6237], ["Ga", 0.3255, 0.165, 0.6226], ["Ga", 0.4966, 0.5021, 0.6258], ["Ga", 0.6629, 0.8338, 0.6263], ["Ga", 0.4973, 0.0008, 0.6247], ["Ga", 0.6582, 0.3355, 0.626], ["Ga", 0.8312, 0.6692, 0.6248], ["Ga", 0.8286, 0.1702, 0.6241], ["N", 0.1613, 0.6683, 0.6101], ["N", 0.3311, 0.0011, 0.6098], ["N", 0.1611, 0.1717, 0.6103], ["N", 0.332, 0.5055, 0.6112], ["N", 0.501, 0.837, 0.6102], ["N", 0.4923, 0.3348, 0.6108], ["N", 0.6628, 0.6678, 0.6114], ["N", 0.827, 0.0018, 0.6107], ["N", 0.6626, 0.1707, 0.6109], ["N", 0.8234, 0.4997, 0.61], ["N", 0.9967, 0.8378, 0.6102], ["N", 0.996, 0.335, 0.6104], ["Ga", 0.1661, 0.6666, 0.5667], ["Ga", 0.3335, 0.9999, 0.5665], ["Ga", 0.1658, 0.1677, 0.5668], ["Ga", 0.3335, 0.5006, 0.5674], ["Ga", 0.5009, 0.834, 0.567], ["Ga", 0.4998, 0.3341, 0.5672], ["Ga", 0.666, 0.6668, 0.5676], ["Ga", 0.8319, 0.9998, 0.5671], ["Ga", 0.6662, 0.1676, 0.5673], ["Ga", 0.8315, 0.4997, 0.5669], ["Ga", 0.9994, 0.8336, 0.5668], ["Ga", 0.9998, 0.3332, 0.5669], ["N", 0.0, 0.5, 0.5528], ["N", 0.1667, 0.8333, 0.5528], ["N", 0.0, 0.0, 0.5528], ["N", 0.1667, 0.3333, 0.5528], ["N", 0.3333, 0.6667, 0.5528], ["N", 0.3333, 0.1667, 0.5528], ["N", 0.5, 0.5, 0.5528], ["N", 0.6667, 0.8333, 0.5528], ["N", 0.5, 0.0, 0.5528], ["N", 0.6667, 0.3333, 0.5528], ["N", 0.8333, 0.6667, 0.5528], ["N", 0.8333, 0.1667, 0.5528], ["Ga", 0.0, 0.5, 0.5092], ["Ga", 0.1667, 0.8333, 0.5092], ["Ga", 0.0, 0.0, 0.5092], ["Ga", 0.1667, 0.3333, 0.5092], ["Ga", 0.3333, 0.6667, 0.5092], ["Ga", 0.3333, 0.1667, 0.5092], ["Ga", 0.5, 0.5, 0.5092], ["Ga", 0.6667, 0.8333, 0.5092], ["Ga", 0.5, 0.0, 0.5092], ["Ga", 0.6667, 0.3333, 0.5092], ["Ga", 0.8333, 0.6667, 0.5092], ["Ga", 0.8333, 0.1667, 0.5092], ["N", 0.1667, 0.6667, 0.495], ["N", 0.3333, 1.0, 0.495], ["N", 0.1667, 0.1667, 0.495], ["N", 0.3333, 0.5, 0.495], ["N", 0.5, 0.8333, 0.495], ["N", 0.5, 0.3333, 0.495], ["N", 0.6667, 0.6667, 0.495], ["N", 0.8333, 1.0, 0.495], ["N", 0.6667, 0.1667, 0.495], ["N", 0.8333, 0.5, 0.495], ["N", 0.0, 0.8333, 0.495], ["N", 1.0, 0.3333, 0.495], ["Ga", 0.1667, 0.6667, 0.4514], ["Ga", 0.3333, 1.0, 0.4514], ["Ga", 0.1667, 0.1667, 0.4514], ["Ga", 0.3333, 0.5, 0.4514], ["Ga", 0.5, 0.8333, 0.4514], ["Ga", 0.5, 0.3333, 0.4514], ["Ga", 0.6667, 0.6667, 0.4514], ["Ga", 0.8333, 1.0, 0.4514], ["Ga", 0.6667, 0.1667, 0.4514], ["Ga", 0.8333, 0.5, 0.4514], ["Ga", 0.0, 0.8333, 0.4514], ["Ga", 1.0, 0.3333, 0.4514], ["N", 0.0, 0.5, 0.4371], ["N", 0.1667, 0.8333, 0.4371], ["N", 0.0, 0.0, 0.4371], ["N", 0.1667, 0.3333, 0.4371], ["N", 0.3333, 0.6667, 0.4371], ["N", 0.3333, 0.1667, 0.4371], ["N", 0.5, 0.5, 0.4371], ["N", 0.6667, 0.8333, 0.4371], ["N", 0.5, 0.0, 0.4371], ["N", 0.6667, 0.3333, 0.4371], ["N", 0.8333, 0.6667, 0.4371], ["N", 0.8333, 0.1667, 0.4371], ["Ga", 0.0, 0.5, 0.3935], ["Ga", 0.1667, 0.8333, 0.3935], ["Ga", 0.0, 0.0, 0.3935], ["Ga", 0.1667, 0.3333, 0.3935], ["Ga", 0.3333, 0.6667, 0.3935], ["Ga", 0.3333, 0.1667, 0.3935], ["Ga", 0.5, 0.5, 0.3935], ["Ga", 0.6667, 0.8333, 0.3935], ["Ga", 0.5, 0.0, 0.3935], ["Ga", 0.6667, 0.3333, 0.3935], ["Ga", 0.8333, 0.6667, 0.3935], ["Ga", 0.8333, 0.1667, 0.3935], ["N", 0.1667, 0.6667, 0.3793], ["N", 0.3333, 1.0, 0.3793], ["N", 0.1667, 0.1667, 0.3793], ["N", 0.3333, 0.5, 0.3793], ["N", 0.5, 0.8333, 0.3793], ["N", 0.5, 0.3333, 0.3793], ["N", 0.6667, 0.6667, 0.3793], ["N", 0.8333, 1.0, 0.3793], ["N", 0.6667, 0.1667, 0.3793], ["N", 0.8333, 0.5, 0.3793], ["N", 0.0, 0.8333, 0.3793], ["N", 1.0, 0.3333, 0.3793], ["H", 0.3333, 1.0, 0.3566], ["H", 0.1667, 0.1667, 0.3566], ["H", 0.3333, 0.5, 0.3566], ["H", 0.5, 0.8333, 0.3566], ["H", 0.6667, 0.6667, 0.3566], ["H", 0.6667, 0.1667, 0.3566], ["H", 0.8333, 0.5, 0.3566], ["H", 0.0, 0.8333, 0.3566], ["H", 1.0, 0.3333, 0.3566], ["Ga", 0.0037, 0.5063, 0.0007], ["Ga", 0.1692, 0.8435, 0.0003], ["Ga", 0.9955, 0.9969, 0.0013], ["Ga", 0.1663, 0.3237, 0.9984], ["Ga", 0.329, 0.6626, 0.0018], ["Ga", 0.3423, 0.1722, 0.0028], ["Ga", 0.5036, 0.5023, 0.9989], ["Ga", 0.6664, 0.8352, 0.9984], ["Ga", 0.5011, 0.0016, 0.0024], ["Ga", 0.6722, 0.3371, 0.9998], ["Ga", 0.8347, 0.6681, 0.9972], ["Ga", 0.8334, 0.1687, 0.9996], ["N", 0.1681, 0.6739, 0.0146], ["N", 0.3354, 0.0022, 0.0159], ["N", 0.1673, 0.1619, 0.0149], ["N", 0.3322, 0.4949, 0.0136], ["N", 0.4994, 0.831, 0.0141], ["N", 0.508, 0.3411, 0.0149], ["N", 0.6696, 0.6703, 0.0129], ["N", 0.8301, 0.0008, 0.0143], ["N", 0.6688, 0.1691, 0.015], ["N", 0.8355, 0.5045, 0.0141], ["N", 0.997, 0.8314, 0.0144], ["N", 0.0044, 0.3361, 0.013], ["Ga", 0.1667, 0.6679, 0.058], ["Ga", 0.3332, 0.9998, 0.0587], ["Ga", 0.1664, 0.1662, 0.058], ["Ga", 0.3333, 0.4984, 0.0574], ["Ga", 0.5006, 0.8329, 0.0578], ["Ga", 0.5019, 0.3352, 0.0581], ["Ga", 0.6677, 0.6674, 0.0569], ["Ga", 0.8323, 0.9999, 0.0577], ["Ga", 0.6675, 0.1675, 0.058], ["Ga", 0.8334, 0.5011, 0.0575], ["Ga", 0.999, 0.8322, 0.0577], ["Ga", 0.0009, 0.3337, 0.0571], ["N", 0.0, 0.5, 0.0721], ["N", 0.1667, 0.8333, 0.0721], ["N", 0.0, 0.0, 0.0721], ["N", 0.1667, 0.3333, 0.0721], ["N", 0.3333, 0.6667, 0.0721], ["N", 0.3333, 0.1667, 0.0721], ["N", 0.5, 0.5, 0.0721], ["N", 0.6667, 0.8333, 0.0721], ["N", 0.5, 0.0, 0.0721], ["N", 0.6667, 0.3333, 0.0721], ["N", 0.8333, 0.6667, 0.0721], ["N", 0.8333, 0.1667, 0.0721], ["Ga", 0.0, 0.5, 0.1157], ["Ga", 0.1667, 0.8333, 0.1157], ["Ga", 0.0, 0.0, 0.1157], ["Ga", 0.1667, 0.3333, 0.1157], ["Ga", 0.3333, 0.6667, 0.1157], ["Ga", 0.3333, 0.1667, 0.1157], ["Ga", 0.5, 0.5, 0.1157], ["Ga", 0.6667, 0.8333, 0.1157], ["Ga", 0.5, 0.0, 0.1157], ["Ga", 0.6667, 0.3333, 0.1157], ["Ga", 0.8333, 0.6667, 0.1157], ["Ga", 0.8333, 0.1667, 0.1157], ["N", 0.1667, 0.6667, 0.1299], ["N", 0.3333, 1.0, 0.1299], ["N", 0.1667, 0.1667, 0.1299], ["N", 0.3333, 0.5, 0.1299], ["N", 0.5, 0.8333, 0.1299], ["N", 0.5, 0.3333, 0.1299], ["N", 0.6667, 0.6667, 0.1299], ["N", 0.8333, 1.0, 0.1299], ["N", 0.6667, 0.1667, 0.1299], ["N", 0.8333, 0.5, 0.1299], ["N", 0.0, 0.8333, 0.1299], ["N", 1.0, 0.3333, 0.1299], ["Ga", 0.1667, 0.6667, 0.1735], ["Ga", 0.3333, 1.0, 0.1735], ["Ga", 0.1667, 0.1667, 0.1735], ["Ga", 0.3333, 0.5, 0.1735], ["Ga", 0.5, 0.8333, 0.1735], ["Ga", 0.5, 0.3333, 0.1735], ["Ga", 0.6667, 0.6667, 0.1735], ["Ga", 0.8333, 1.0, 0.1735], ["Ga", 0.6667, 0.1667, 0.1735], ["Ga", 0.8333, 0.5, 0.1735], ["Ga", 0.0, 0.8333, 0.1735], ["Ga", 1.0, 0.3333, 0.1735], ["N", 0.0, 0.5, 0.1878], ["N", 0.1667, 0.8333, 0.1878], ["N", 0.0, 0.0, 0.1878], ["N", 0.1667, 0.3333, 0.1878], ["N", 0.3333, 0.6667, 0.1878], ["N", 0.3333, 0.1667, 0.1878], ["N", 0.5, 0.5, 0.1878], ["N", 0.6667, 0.8333, 0.1878], ["N", 0.5, 0.0, 0.1878], ["N", 0.6667, 0.3333, 0.1878], ["N", 0.8333, 0.6667, 0.1878], ["N", 0.8333, 0.1667, 0.1878], ["Ga", 0.0, 0.5, 0.2314], ["Ga", 0.1667, 0.8333, 0.2314], ["Ga", 0.0, 0.0, 0.2314], ["Ga", 0.1667, 0.3333, 0.2314], ["Ga", 0.3333, 0.6667, 0.2314], ["Ga", 0.3333, 0.1667, 0.2314], ["Ga", 0.5, 0.5, 0.2314], ["Ga", 0.6667, 0.8333, 0.2314], ["Ga", 0.5, 0.0, 0.2314], ["Ga", 0.6667, 0.3333, 0.2314], ["Ga", 0.8333, 0.6667, 0.2314], ["Ga", 0.8333, 0.1667, 0.2314], ["N", 0.1667, 0.6667, 0.2456], ["N", 0.3333, 1.0, 0.2456], ["N", 0.1667, 0.1667, 0.2456], ["N", 0.3333, 0.5, 0.2456], ["N", 0.5, 0.8333, 0.2456], ["N", 0.5, 0.3333, 0.2456], ["N", 0.6667, 0.6667, 0.2456], ["N", 0.8333, 1.0, 0.2456], ["N", 0.6667, 0.1667, 0.2456], ["N", 0.8333, 0.5, 0.2456], ["N", 0.0, 0.8333, 0.2456], ["N", 1.0, 0.3333, 0.2456], ["H", 0.3333, 1.0, 0.2684], ["H", 0.1667, 0.1667, 0.2684], ["H", 0.3333, 0.5, 0.2684], ["H", 0.5, 0.8333, 0.2684], ["H", 0.6667, 0.6667, 0.2684], ["H", 0.6667, 0.1667, 0.2684], ["H", 0.8333, 0.5, 0.2684], ["H", 0.0, 0.8333, 0.2684], ["H", 1.0, 0.3333, 0.2684], ["Lu", 0.3163, 0.4856, 0.9367], ["Lu", 0.8275, 0.1992, 0.7534], ["O", 0.6123, 0.3104, 0.6665], ["O", 0.1606, 0.8458, 0.6648], ["Lu", 0.4522, 0.8235, 0.9363], ["O", 0.8431, 0.6764, 0.6654], ["O", 0.2207, 0.1347, 0.7239], ["O", 0.1718, 0.9332, 0.8467], ["Lu", 0.5203, 0.1676, 0.9362], ["Lu", 0.3013, 0.0022, 0.752], ["Lu", 0.5119, 0.318, 0.8729], ["O", 0.518, 0.6051, 0.8373], ["Lu", 0.9026, 0.8472, 0.7616], ["Hf", 0.4494, 0.4966, 0.7542], ["Lu", 0.1203, 0.2267, 0.7515], ["O", 0.3856, 0.6014, 0.7824], ["O", 0.6566, 0.0445, 0.7843], ["O", 0.0545, 0.0891, 0.9022], ["Lu", 0.9988, 0.3676, 0.6919], ["O", 0.6717, 0.4438, 0.8389], ["O", 0.5664, 0.4484, 0.725], ["O", 0.836, 0.6731, 0.9547], ["O", 0.8737, 0.1919, 0.8968], ["O", 0.9717, 0.5237, 0.9035], ["Lu", 0.745, 0.473, 0.7532], ["O", 0.6873, 0.9598, 0.8518], ["O", 0.6832, 0.2874, 0.8975], ["O", 0.3281, 0.3012, 0.8463], ["O", 0.8536, 0.8775, 0.7175], ["O", 0.196, 0.436, 0.8965], ["O", 0.0031, 0.5289, 0.9599], ["O", 0.5405, 0.9813, 0.8999], ["Lu", 0.5661, 0.8528, 0.7572], ["O", 0.1683, 0.3735, 0.666], ["O", 0.6394, 0.5203, 0.8982], ["O", 0.5804, 0.4796, 0.7829], ["O", 0.8234, 0.1703, 0.6662], ["O", 0.8589, 0.7345, 0.8427], ["O", 0.4849, 0.6692, 0.9113], ["Lu", 0.606, 0.1897, 0.8073], ["O", 0.8152, 0.2254, 0.8337], ["Lu", 0.2074, 0.5929, 0.7559], ["Hf", 0.3294, 0.4553, 0.8205], ["Lu", 0.3402, 0.9436, 0.8759], ["O", 0.4008, 0.1208, 0.7911], ["O", 0.6625, 0.8383, 0.9559], ["O", 0.717, 0.8054, 0.7898], ["Lu", 0.9741, 0.4272, 0.8098], ["O", 0.7663, 0.8377, 0.9], ["O", 0.5136, 0.5228, 0.9574], ["Lu", 0.9616, 0.9093, 0.8731], ["Lu", 0.0468, 0.7542, 0.8149], ["O", 0.7806, 0.3396, 0.7819], ["O", 0.1474, 0.8627, 0.7179], ["Lu", 0.6423, 0.1646, 0.6921], ["O", 0.4948, 0.994, 0.6653], ["O", 0.2745, 0.4224, 0.7292], ["O", 0.8549, 0.6547, 0.7865], ["Lu", 0.4441, 0.2878, 0.6936], ["Lu", 0.5406, 0.7655, 0.8687], ["Hf", 0.0465, 0.702, 0.9342], ["Lu", 0.2242, 0.1091, 0.817], ["O", 0.1496, 0.4283, 0.8359], ["O", 0.9297, 0.0666, 0.7717], ["O", 0.2901, 0.142, 0.6636], ["O", 0.3623, 0.1314, 0.902], ["O", 0.5205, 0.1306, 0.8514], ["O", 0.9892, 0.0157, 0.6655], ["Lu", 0.8603, 0.3478, 0.933], ["O", 0.8074, 0.3339, 0.7204], ["O", 0.285, 0.3195, 0.786], ["O", 0.9856, 0.9969, 0.9605], ["O", 0.6836, 0.8354, 0.6678], ["O", 0.3513, 0.7603, 0.8575], ["O", 0.4912, 0.4999, 0.6685], ["Lu", 0.3341, 0.8518, 0.6939], ["O", 0.6902, 0.3319, 0.9591], ["O", 0.3415, 0.7039, 0.6646], ["O", 0.9625, 0.4955, 0.6631], ["O", 0.8499, 0.6458, 0.7258], ["Hf", 0.8234, 0.0066, 0.6921], ["O", 0.837, 0.1725, 0.9585], ["Lu", 0.8512, 0.0207, 0.9318], ["O", 0.3115, 0.6447, 0.9609], ["Hf", 0.1371, 0.0032, 0.6892], ["O", 0.3737, 0.185, 0.9625], ["O", 0.0432, 0.3673, 0.7681], ["O", 0.1843, 0.2931, 0.9579], ["Hf", 0.67, 0.664, 0.9298], ["O", 0.4522, 0.1118, 0.716], ["Lu", 0.995, 0.6598, 0.693], ["Lu", 0.0689, 0.2479, 0.8729], ["O", 0.1458, 0.584, 0.7104], ["O", 0.1095, 0.9389, 0.7826], ["Lu", 0.8156, 0.0228, 0.8135], ["O", 0.0993, 0.6323, 0.7875], ["O", 0.5241, 0.6709, 0.7271], ["O", 0.9729, 0.7583, 0.8995], ["O", 0.0122, 0.0805, 0.838], ["Hf", 0.6966, 0.1326, 0.8725], ["Lu", 0.1628, 0.5924, 0.8763], ["Lu", 0.836, 0.5595, 0.8751], ["O", 0.0012, 0.5782, 0.8444], ["Hf", 0.6928, 0.6181, 0.8155], ["O", 0.1586, 0.873, 0.9593], ["Lu", 0.184, 0.0966, 0.9396], ["Lu", 0.3379, 0.5419, 0.6884], ["O", 0.3681, 0.8317, 0.7439], ["Lu", 0.6945, 0.6642, 0.6967], ["O", 0.4957, 0.9984, 0.9616], ["O", 0.6804, 0.0131, 0.7217], ["O", 0.2351, 0.768, 0.9102], ["O", 0.9653, 0.1849, 0.7167]]}, "structure_after_r2scan": {"lattice_angstrom": [[9.567, 5.524, 0.0], [-9.567, 5.524, 0.0], [0.0, 0.0, 44.898]], "sites_fractional": [["Ga", 0.9922, 0.4991, 0.6232], ["Ga", 0.1636, 0.8343, 0.6237], ["Ga", 0.9974, 0.0035, 0.6226], ["Ga", 0.1639, 0.3361, 0.6247], ["Ga", 0.333, 0.6731, 0.6238], ["Ga", 0.3249, 0.1616, 0.6237], ["Ga", 0.4975, 0.4983, 0.6255], ["Ga", 0.6661, 0.8315, 0.6272], ["Ga", 0.4986, 0.9984, 0.6246], ["Ga", 0.6589, 0.3314, 0.6265], ["Ga", 0.8333, 0.6669, 0.6246], ["Ga", 0.8301, 0.1666, 0.6241], ["N", 0.1627, 0.6668, 0.6103], ["N", 0.332, 0.9989, 0.6102], ["N", 0.1639, 0.1707, 0.6097], ["N", 0.3332, 0.5035, 0.6112], ["N", 0.5035, 0.8346, 0.6105], ["N", 0.4929, 0.3308, 0.6111], ["N", 0.664, 0.6654, 0.6116], ["N", 0.8278, 0.9988, 0.6106], ["N", 0.6642, 0.1681, 0.611], ["N", 0.8237, 0.4966, 0.61], ["N", 0.9982, 0.8358, 0.61], ["N", 0.9964, 0.3329, 0.6103], ["Ga", 0.1663, 0.6667, 0.5669], ["Ga", 0.3335, 0.9999, 0.5669], ["Ga", 0.1666, 0.1677, 0.5666], ["Ga", 0.3337, 0.5005, 0.5674], ["Ga", 0.5015, 0.8339, 0.5672], ["Ga", 0.4996, 0.3334, 0.5675], ["Ga", 0.6662, 0.6668, 0.5678], ["Ga", 0.8317, 0.9994, 0.5671], ["Ga", 0.6664, 0.1674, 0.5674], ["Ga", 0.8312, 0.4992, 0.567], ["Ga", 0.9997, 0.8333, 0.5667], ["Ga", 0.9996, 0.333, 0.567], ["N", 0.0, 0.5, 0.5528], ["N", 0.1667, 0.8333, 0.5528], ["N", 0.0, 0.0, 0.5528], ["N", 0.1667, 0.3333, 0.5528], ["N", 0.3333, 0.6667, 0.5528], ["N", 0.3333, 0.1667, 0.5528], ["N", 0.5, 0.5, 0.5528], ["N", 0.6667, 0.8333, 0.5528], ["N", 0.5, 0.0, 0.5528], ["N", 0.6667, 0.3333, 0.5528], ["N", 0.8333, 0.6667, 0.5528], ["N", 0.8333, 0.1667, 0.5528], ["Ga", 0.0, 0.5, 0.5092], ["Ga", 0.1667, 0.8333, 0.5092], ["Ga", 0.0, 0.0, 0.5092], ["Ga", 0.1667, 0.3333, 0.5092], ["Ga", 0.3333, 0.6667, 0.5092], ["Ga", 0.3333, 0.1667, 0.5092], ["Ga", 0.5, 0.5, 0.5092], ["Ga", 0.6667, 0.8333, 0.5092], ["Ga", 0.5, 0.0, 0.5092], ["Ga", 0.6667, 0.3333, 0.5092], ["Ga", 0.8333, 0.6667, 0.5092], ["Ga", 0.8333, 0.1667, 0.5092], ["N", 0.1667, 0.6667, 0.495], ["N", 0.3333, 1.0, 0.495], ["N", 0.1667, 0.1667, 0.495], ["N", 0.3333, 0.5, 0.495], ["N", 0.5, 0.8333, 0.495], ["N", 0.5, 0.3333, 0.495], ["N", 0.6667, 0.6667, 0.495], ["N", 0.8333, 1.0, 0.495], ["N", 0.6667, 0.1667, 0.495], ["N", 0.8333, 0.5, 0.495], ["N", 0.0, 0.8333, 0.495], ["N", 1.0, 0.3333, 0.495], ["Ga", 0.1667, 0.6667, 0.4514], ["Ga", 0.3333, 1.0, 0.4514], ["Ga", 0.1667, 0.1667, 0.4514], ["Ga", 0.3333, 0.5, 0.4514], ["Ga", 0.5, 0.8333, 0.4514], ["Ga", 0.5, 0.3333, 0.4514], ["Ga", 0.6667, 0.6667, 0.4514], ["Ga", 0.8333, 1.0, 0.4514], ["Ga", 0.6667, 0.1667, 0.4514], ["Ga", 0.8333, 0.5, 0.4514], ["Ga", 0.0, 0.8333, 0.4514], ["Ga", 1.0, 0.3333, 0.4514], ["N", 0.0, 0.5, 0.4371], ["N", 0.1667, 0.8333, 0.4371], ["N", 0.0, 0.0, 0.4371], ["N", 0.1667, 0.3333, 0.4371], ["N", 0.3333, 0.6667, 0.4371], ["N", 0.3333, 0.1667, 0.4371], ["N", 0.5, 0.5, 0.4371], ["N", 0.6667, 0.8333, 0.4371], ["N", 0.5, 0.0, 0.4371], ["N", 0.6667, 0.3333, 0.4371], ["N", 0.8333, 0.6667, 0.4371], ["N", 0.8333, 0.1667, 0.4371], ["Ga", 0.0, 0.5, 0.3935], ["Ga", 0.1667, 0.8333, 0.3935], ["Ga", 0.0, 0.0, 0.3935], ["Ga", 0.1667, 0.3333, 0.3935], ["Ga", 0.3333, 0.6667, 0.3935], ["Ga", 0.3333, 0.1667, 0.3935], ["Ga", 0.5, 0.5, 0.3935], ["Ga", 0.6667, 0.8333, 0.3935], ["Ga", 0.5, 0.0, 0.3935], ["Ga", 0.6667, 0.3333, 0.3935], ["Ga", 0.8333, 0.6667, 0.3935], ["Ga", 0.8333, 0.1667, 0.3935], ["N", 0.1667, 0.6667, 0.3793], ["N", 0.3333, 1.0, 0.3793], ["N", 0.1667, 0.1667, 0.3793], ["N", 0.3333, 0.5, 0.3793], ["N", 0.5, 0.8333, 0.3793], ["N", 0.5, 0.3333, 0.3793], ["N", 0.6667, 0.6667, 0.3793], ["N", 0.8333, 1.0, 0.3793], ["N", 0.6667, 0.1667, 0.3793], ["N", 0.8333, 0.5, 0.3793], ["N", 0.0, 0.8333, 0.3793], ["N", 1.0, 0.3333, 0.3793], ["H", 0.3333, 1.0, 0.3566], ["H", 0.1667, 0.1667, 0.3566], ["H", 0.3333, 0.5, 0.3566], ["H", 0.5, 0.8333, 0.3566], ["H", 0.6667, 0.6667, 0.3566], ["H", 0.6667, 0.1667, 0.3566], ["H", 0.8333, 0.5, 0.3566], ["H", 0.0, 0.8333, 0.3566], ["H", 1.0, 0.3333, 0.3566], ["Ga", 0.0054, 0.5045, 0.0009], ["Ga", 0.1709, 0.8417, 0.0002], ["Ga", 0.9984, 0.996, 0.0016], ["Ga", 0.1692, 0.3223, 0.9985], ["Ga", 0.331, 0.6611, 0.0016], ["Ga", 0.345, 0.1709, 0.0025], ["Ga", 0.5064, 0.5015, 0.9992], ["Ga", 0.669, 0.8336, 0.9985], ["Ga", 0.5025, 0.9992, 0.0026], ["Ga", 0.6743, 0.3353, 0.9996], ["Ga", 0.837, 0.6666, 0.9975], ["Ga", 0.8353, 0.1668, 0.9999], ["N", 0.1703, 0.6726, 0.0145], ["N", 0.3371, 0.0007, 0.0159], ["N", 0.1702, 0.1608, 0.015], ["N", 0.3345, 0.4939, 0.0137], ["N", 0.5014, 0.829, 0.0142], ["N", 0.5102, 0.3397, 0.0147], ["N", 0.6719, 0.6692, 0.0131], ["N", 0.8326, 0.9994, 0.0144], ["N", 0.6703, 0.1673, 0.015], ["N", 0.8373, 0.5026, 0.0142], ["N", 0.9995, 0.8302, 0.0145], ["N", 0.0065, 0.3346, 0.0131], ["Ga", 0.167, 0.668, 0.0579], ["Ga", 0.3332, 0.9996, 0.0586], ["Ga", 0.1669, 0.1661, 0.058], ["Ga", 0.3334, 0.4983, 0.0573], ["Ga", 0.5008, 0.8326, 0.0577], ["Ga", 0.5021, 0.3351, 0.0579], ["Ga", 0.668, 0.6673, 0.0569], ["Ga", 0.8326, 0.9997, 0.0577], ["Ga", 0.6676, 0.1674, 0.058], ["Ga", 0.8334, 0.5009, 0.0574], ["Ga", 0.9993, 0.8321, 0.0576], ["Ga", 0.0012, 0.3335, 0.0571], ["N", 0.0, 0.5, 0.0721], ["N", 0.1667, 0.8333, 0.0721], ["N", 0.0, 0.0, 0.0721], ["N", 0.1667, 0.3333, 0.0721], ["N", 0.3333, 0.6667, 0.0721], ["N", 0.3333, 0.1667, 0.0721], ["N", 0.5, 0.5, 0.0721], ["N", 0.6667, 0.8333, 0.0721], ["N", 0.5, 0.0, 0.0721], ["N", 0.6667, 0.3333, 0.0721], ["N", 0.8333, 0.6667, 0.0721], ["N", 0.8333, 0.1667, 0.0721], ["Ga", 0.0, 0.5, 0.1157], ["Ga", 0.1667, 0.8333, 0.1157], ["Ga", 0.0, 0.0, 0.1157], ["Ga", 0.1667, 0.3333, 0.1157], ["Ga", 0.3333, 0.6667, 0.1157], ["Ga", 0.3333, 0.1667, 0.1157], ["Ga", 0.5, 0.5, 0.1157], ["Ga", 0.6667, 0.8333, 0.1157], ["Ga", 0.5, 0.0, 0.1157], ["Ga", 0.6667, 0.3333, 0.1157], ["Ga", 0.8333, 0.6667, 0.1157], ["Ga", 0.8333, 0.1667, 0.1157], ["N", 0.1667, 0.6667, 0.1299], ["N", 0.3333, 1.0, 0.1299], ["N", 0.1667, 0.1667, 0.1299], ["N", 0.3333, 0.5, 0.1299], ["N", 0.5, 0.8333, 0.1299], ["N", 0.5, 0.3333, 0.1299], ["N", 0.6667, 0.6667, 0.1299], ["N", 0.8333, 1.0, 0.1299], ["N", 0.6667, 0.1667, 0.1299], ["N", 0.8333, 0.5, 0.1299], ["N", 0.0, 0.8333, 0.1299], ["N", 1.0, 0.3333, 0.1299], ["Ga", 0.1667, 0.6667, 0.1735], ["Ga", 0.3333, 1.0, 0.1735], ["Ga", 0.1667, 0.1667, 0.1735], ["Ga", 0.3333, 0.5, 0.1735], ["Ga", 0.5, 0.8333, 0.1735], ["Ga", 0.5, 0.3333, 0.1735], ["Ga", 0.6667, 0.6667, 0.1735], ["Ga", 0.8333, 1.0, 0.1735], ["Ga", 0.6667, 0.1667, 0.1735], ["Ga", 0.8333, 0.5, 0.1735], ["Ga", 0.0, 0.8333, 0.1735], ["Ga", 1.0, 0.3333, 0.1735], ["N", 0.0, 0.5, 0.1878], ["N", 0.1667, 0.8333, 0.1878], ["N", 0.0, 0.0, 0.1878], ["N", 0.1667, 0.3333, 0.1878], ["N", 0.3333, 0.6667, 0.1878], ["N", 0.3333, 0.1667, 0.1878], ["N", 0.5, 0.5, 0.1878], ["N", 0.6667, 0.8333, 0.1878], ["N", 0.5, 0.0, 0.1878], ["N", 0.6667, 0.3333, 0.1878], ["N", 0.8333, 0.6667, 0.1878], ["N", 0.8333, 0.1667, 0.1878], ["Ga", 0.0, 0.5, 0.2314], ["Ga", 0.1667, 0.8333, 0.2314], ["Ga", 0.0, 0.0, 0.2314], ["Ga", 0.1667, 0.3333, 0.2314], ["Ga", 0.3333, 0.6667, 0.2314], ["Ga", 0.3333, 0.1667, 0.2314], ["Ga", 0.5, 0.5, 0.2314], ["Ga", 0.6667, 0.8333, 0.2314], ["Ga", 0.5, 0.0, 0.2314], ["Ga", 0.6667, 0.3333, 0.2314], ["Ga", 0.8333, 0.6667, 0.2314], ["Ga", 0.8333, 0.1667, 0.2314], ["N", 0.1667, 0.6667, 0.2456], ["N", 0.3333, 1.0, 0.2456], ["N", 0.1667, 0.1667, 0.2456], ["N", 0.3333, 0.5, 0.2456], ["N", 0.5, 0.8333, 0.2456], ["N", 0.5, 0.3333, 0.2456], ["N", 0.6667, 0.6667, 0.2456], ["N", 0.8333, 1.0, 0.2456], ["N", 0.6667, 0.1667, 0.2456], ["N", 0.8333, 0.5, 0.2456], ["N", 0.0, 0.8333, 0.2456], ["N", 1.0, 0.3333, 0.2456], ["H", 0.3333, 1.0, 0.2684], ["H", 0.1667, 0.1667, 0.2684], ["H", 0.3333, 0.5, 0.2684], ["H", 0.5, 0.8333, 0.2684], ["H", 0.6667, 0.6667, 0.2684], ["H", 0.6667, 0.1667, 0.2684], ["H", 0.8333, 0.5, 0.2684], ["H", 0.0, 0.8333, 0.2684], ["H", 1.0, 0.3333, 0.2684], ["Lu", 0.3228, 0.4816, 0.9366], ["Lu", 0.8355, 0.194, 0.7537], ["O", 0.6136, 0.2988, 0.6669], ["O", 0.1585, 0.8391, 0.6654], ["Lu", 0.4632, 0.8204, 0.936], ["O", 0.8462, 0.6704, 0.6651], ["O", 0.2353, 0.1311, 0.7243], ["O", 0.1802, 0.924, 0.8466], ["Lu", 0.5258, 0.1599, 0.936], ["Lu", 0.3082, 0.9918, 0.7525], ["Lu", 0.5188, 0.3111, 0.8728], ["O", 0.5273, 0.5958, 0.8369], ["Lu", 0.9119, 0.8415, 0.7607], ["Hf", 0.461, 0.4934, 0.754], ["Lu", 0.1293, 0.2209, 0.7511], ["O", 0.394, 0.5957, 0.7822], ["O", 0.6658, 0.0408, 0.7848], ["O", 0.0607, 0.0817, 0.9019], ["Lu", 0.9982, 0.3635, 0.6918], ["O", 0.6793, 0.4321, 0.8383], ["O", 0.5701, 0.4374, 0.7243], ["O", 0.8377, 0.669, 0.9554], ["O", 0.8805, 0.1856, 0.8978], ["O", 0.9852, 0.5166, 0.9033], ["Lu", 0.7519, 0.4666, 0.7524], ["O", 0.6986, 0.9535, 0.8523], ["O", 0.6952, 0.2867, 0.8968], ["O", 0.3373, 0.2933, 0.8458], ["O", 0.9295, 0.9129, 0.7148], ["O", 0.2038, 0.4273, 0.8961], ["O", 0.0064, 0.5251, 0.9601], ["O", 0.5514, 0.9804, 0.9004], ["Lu", 0.5726, 0.847, 0.7582], ["O", 0.1663, 0.3672, 0.6653], ["O", 0.6457, 0.5133, 0.8979], ["O", 0.589, 0.4704, 0.7824], ["O", 0.8278, 0.1623, 0.6663], ["O", 0.8647, 0.7231, 0.8429], ["O", 0.4918, 0.6627, 0.9112], ["Lu", 0.6127, 0.1871, 0.8074], ["O", 0.8305, 0.2194, 0.8342], ["Lu", 0.215, 0.5855, 0.7559], ["Hf", 0.3381, 0.4467, 0.8202], ["Lu", 0.351, 0.9381, 0.8752], ["O", 0.406, 0.1096, 0.7917], ["O", 0.6676, 0.8354, 0.956], ["O", 0.7273, 0.7999, 0.79], ["Lu", 0.9834, 0.4197, 0.81], ["O", 0.7718, 0.8311, 0.9001], ["O", 0.5189, 0.5204, 0.9577], ["Lu", 0.9653, 0.8983, 0.8735], ["Lu", 0.0528, 0.7457, 0.8149], ["O", 0.79, 0.3359, 0.7821], ["O", 0.155, 0.8538, 0.7187], ["Lu", 0.6479, 0.155, 0.6924], ["O", 0.4977, 0.9881, 0.6652], ["O", 0.2855, 0.4224, 0.7293], ["O", 0.8644, 0.6475, 0.7861], ["Lu", 0.4414, 0.2699, 0.6947], ["Lu", 0.5528, 0.7565, 0.8685], ["Hf", 0.0588, 0.6967, 0.9336], ["Lu", 0.2285, 0.0999, 0.8174], ["O", 0.1595, 0.421, 0.8359], ["O", 0.9376, 0.0614, 0.7713], ["O", 0.2855, 0.1341, 0.6643], ["O", 0.3705, 0.1254, 0.9013], ["O", 0.5313, 0.1243, 0.8514], ["O", 0.9976, 0.0216, 0.6635], ["Lu", 0.8657, 0.3421, 0.9331], ["O", 0.8106, 0.3286, 0.7206], ["O", 0.2924, 0.3116, 0.7858], ["O", 0.9922, 0.9961, 0.9608], ["O", 0.6942, 0.8297, 0.6689], ["O", 0.3653, 0.756, 0.8575], ["O", 0.4929, 0.493, 0.6683], ["Lu", 0.3366, 0.8462, 0.6938], ["O", 0.6942, 0.3257, 0.959], ["O", 0.3447, 0.6977, 0.6647], ["O", 0.9639, 0.4923, 0.663], ["O", 0.8478, 0.6473, 0.7256], ["Hf", 0.8395, 0.0054, 0.692], ["O", 0.8425, 0.1681, 0.9589], ["Lu", 0.8554, 0.0153, 0.9321], ["O", 0.3173, 0.6421, 0.9606], ["Hf", 0.1279, 0.9917, 0.6914], ["O", 0.3791, 0.1785, 0.9624], ["O", 0.0522, 0.3612, 0.7683], ["O", 0.1923, 0.2907, 0.9584], ["Hf", 0.6767, 0.6565, 0.9297], ["O", 0.4611, 0.101, 0.7168], ["Lu", 0.9975, 0.6562, 0.6935], ["Lu", 0.0709, 0.2394, 0.8727], ["O", 0.1477, 0.5754, 0.7102], ["O", 0.1149, 0.9317, 0.7826], ["Lu", 0.8242, 0.0152, 0.8135], ["O", 0.1106, 0.6269, 0.7879], ["O", 0.5535, 0.6739, 0.7292], ["O", 0.9745, 0.7465, 0.9], ["O", 0.0204, 0.071, 0.838], ["Hf", 0.7064, 0.1271, 0.8725], ["Lu", 0.1745, 0.5857, 0.8756], ["Lu", 0.8428, 0.5462, 0.8753], ["O", 0.0107, 0.571, 0.8444], ["Hf", 0.7015, 0.6077, 0.8153], ["O", 0.1618, 0.8683, 0.959], ["Lu", 0.1891, 0.0904, 0.9395], ["Lu", 0.3333, 0.5294, 0.6873], ["O", 0.3746, 0.822, 0.7437], ["Lu", 0.6867, 0.6441, 0.6948], ["O", 0.4981, 0.9913, 0.962], ["O", 0.6942, 0.0039, 0.7225], ["O", 0.2448, 0.7644, 0.9096], ["O", 0.9748, 0.1868, 0.7166]]}, "definitions": "The barrier for holes is the channel's valence edge less the insulator's, and that for electrons is the insulator's conduction edge less the channel's. By our own rule, the glass's valence edge passes over one filled level for every 20 anions, which in oxides usually puts it 0.2 to 0.7 eV under the highest, and with nitrogen can put it further. Its conduction edge passes over up to as many empty levels that are spread over fewer than ten atoms.", "notes_on_the_results": {"known_limit": "Against 12 measured cases on GaN and SiC, ten of this method's conduction edges were within about 0.8 eV, as often high as low. MgO's was about 3 eV too low, and that of an oxide of Al and Ti 1.5 eV too high. So a change in the barrier for electrons between insulators was no better than predicting none. "}, "run_times": ["r²SCAN and HSE06 on the channel's crystal (4 atoms): 11 s on 16 vCPUs (Intel Xeon).", "melt, quench and vibrations of the glass with PET-MAD, 6 runs (104 atoms): 2,492 to 2,646 s each on 4 vCPUs (AMD EPYC).", "r²SCAN relaxation of the glass in the DFT code, 6 runs (104 atoms): 141 to 782 s each on 16 vCPUs (AMD EPYC, Intel Xeon).", "levels of the glass in the DFT code, once with HSE06 and twice with dielectric-dependent PBE0, 6 runs (104 atoms): 577 to 1,160 s each on 16 vCPUs (AMD EPYC, Intel Xeon).", "melt and quench of the insulator on the channel with PET-MAD, 10 runs (281 atoms): 1,081 to 1,818 s each on 16 vCPUs (AMD EPYC).", "r²SCAN relaxation of the stack in the DFT code, 10 runs (371 atoms): 365 to 853 s each on 16 vCPUs (AMD EPYC, Intel Xeon)."]}